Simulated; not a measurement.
{"formula": "GdYWO6", "space_group": "P2_12_12_1", "property": "random alloy", "of": {"alloy": "(Gd1-xYx)2WO6", "x": 0.5}, "method": {"name": "r²SCAN on a special quasirandom cell of 72 atoms, at 0 K and without the entropy of mixing; the gap is HSE06's without spin–orbit coupling, from that cell's highest filled level to its lowest empty one", "program": "The DFT code, and icet 4.0 for the arrangement", "known_error": "In our tests on 35 oxides of early transition metals to which it gave over 4 eV, HSE06's gap was always wider than the measured one, mostly an edge of absorption, by 1.0 eV on average."}, "notes": ["The gap is that of one small arrangement, whose outermost levels may lie on a few atoms, so it can differ in a larger cell.", "r²SCAN can choose the wrong magnetic order for an end member, or give one to a crystal that really has none.", "The distances are means over each shared site's 7 nearest atoms.", "Gd is spread evenly over 2 kinds of site, though real atoms may prefer one.", "The formation energy is relative to ferromagnetic hcp Gd, hcp Y (ferromagnetic in r²SCAN, unlike the real metal; the moments lower that metal by about 40 meV per Y atom), bcc W and O₂ molecules."], "values": {"band_gap_eV": 4.98, "mixing_energy_meV_per_atom": 1.0, "interaction_parameter_eV_per_shared_site": 0.017, "formation_energy_eV_per_atom": -3.271, "net_spin_moment_μB_per_atom": 0.0, "mean_sizes_of_spin_moments_in_atomic_spheres_μB": {"Gd": 6.86}, "density_g_per_cm3": 7.34, "volume_Å3_per_atom": 13.22, "volume_above_vegards_law_percent": 0.0, "mean_nearest_neighbour_distances_Å": {"Gd–O": 2.36, "Y–O": 2.34}}, "structure": {"cell": {"a": 5.253, "b": 9.1, "c": 9.96}, "sites": [[{"Gd": 0.5, "Y": 0.5}, "4a", 0.0208, 0.1035, 0.4653], [{"Gd": 0.5, "Y": 0.5}, "4a", 0.0355, 0.2193, 0.8715], ["W", "4a", 0.04, 0.4953, 0.3476], ["O", "4a", 0.0797, 0.8452, 0.0298], ["O", "4a", 0.1738, 0.9522, 0.2945], ["O", "4a", 0.185, 0.6369, 0.8198], ["O", "4a", 0.1917, 0.6387, 0.2371], ["O", "4a", 0.2281, 0.1125, 0.0675], ["O", "4a", 0.2487, 0.5898, 0.4928]], "relaxed_in": "r²SCAN", "starting_structure": "one between the relaxed Gd2WO6 and Y2WO6, both begun in the structure of Gd2WO6, which is a calculated one from the Materials Project"}, "ground_state": {"method": "r²SCAN", "program": "dft", "energy_above_hull_meV_per_atom": 13}, "notes_on_the_results": {"notes": ["Among measured and predicted phases the hull is of Y2WO6 (P2/c) and Gd2WO6 (P2/c), and lies 12 meV per atom below the end members in this structure, from which the mixing energy is taken.", "The cell's spins were started in the antiferromagnetic order that was found for Gd2WO6. No other start was tried, so a lower state may exist, and a real alloy's spins may be disordered. The mixing energy is taken from each end member's own lowest state, which for Y2WO6 has no moments.", "The structure is the supercell's average, in Gd2WO6's symmetry, and the atoms lie up to 0.05 Å from its sites. A learned potential took the relaxation's first steps, and DFT finished it."]}, "run_times": {"this_property": ["The learned potential PET-OMat, first guess at the structure, which DFT may not use (36 atoms): 9 s on 4 vCPUs (AMD EPYC).", "r²SCAN single point, 51 runs (spin-polarised): from 15 s (36 atoms, 24 k-points) to 2.4 min (36 atoms, 90 k-points) on 16 vCPUs, summing to 25 min.", "r²SCAN relaxation (36 atoms, 24 k-points, spin-polarised, 7 steps): 44 s on 16 vCPUs (AMD EPYC).", "r²SCAN single point with band energies, 4 runs (36 atoms, spin-polarised): from 22 s (16 k-points, bands at 18 k-points) to 3.2 min (90 k-points, bands at 47 k-points) on 16 vCPUs, summing to 8.1 min.", "r²SCAN+SOC single point with band energies (36 atoms, 16 k-points, bands at 18 k-points): 13 min on 16 vCPUs (AMD EPYC).", "The learned potential PET-MAD, first guess at the structure, which DFT may not use (36 atoms): 14 s on 4 vCPUs (AMD EPYC).", "r²SCAN single point, 3 runs: from 16 s (36 atoms, 24 k-points, spin-polarised) to 4.9 min (72 atoms, 4×4×4 k-mesh, spin-polarised) on 16 vCPUs (AMD EPYC), summing to 5.6 min.", "r²SCAN relaxation, 2 runs (6 steps): 18 s (36 atoms, 24 k-points) and 2.8 min (72 atoms, 18 k-points, spin-polarised) on 16 vCPUs (AMD EPYC).", "r²SCAN single point with band energies, 4 runs: from 22 s (36 atoms, 24 k-points, bands at 24 k-points) to 5.7 min (72 atoms, 4×4×4 k-mesh, bands at 36 k-points, spin-polarised) on 16 vCPUs (AMD EPYC), summing to 12 min.", "The learned potential PET-OMat, relaxations of the shaken end members, with the choice of their supercell (72 atoms): 45 s on 4 vCPUs (AMD EPYC).", "icet and the learned potential PET-OMat, search for a special quasirandom structure, and its relaxation to start DFT from (72 atoms): 50 s on 4 vCPUs (AMD EPYC).", "HSE06 single point with band energies (72 atoms, 8 k-points, bands at 2 k-points, spin-polarised): 3.0 min on 32 vCPUs (AMD EPYC).", "Together these used 20 vCPU-hours.", "Of these, the runs added for a random alloy's supercell (methods run: a learned potential, r²SCAN, HSE06) used 16 vCPU-hours.", "A calculation may also rest on runs that weren't added for it.", "Its runs, timed or not, include those on its pure end members."]}}